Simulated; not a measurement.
{"formula": "Cd5TeS4", "space_group": "R3m", "property": "dielectric response", "method": {"name": "r²SCAN perturbation theory for the field, and r²SCAN+rVV10 finite displacements for the vibrations, at 0 K", "program": "dft", "known_error": "In our tests against measurements, in r²SCAN, electronic permittivities were typically 5% off (81 crystals)."}, "notes": ["The remaining notes are on the crystal's structure and ground state.", "With spin–orbit coupling a gap in r²SCAN+rVV10 is usually too narrow, so it needn't be nearer the real one than the gap without."], "caution": "Some of these results are doubtful; see the notes after them.", "values": {"static_permittivity": null, "electronic_permittivity": null, "ionic_permittivity": null, "refractive_index": null, "principal_refractive_indices": null, "birefringence": null, "reflectance_below_the_gap": null, "electronic_polarisability_Å3_per_formula_unit": null, "static_permittivity_tensor": null, "electronic_permittivity_tensor": null, "born_charges_e": null, "infrared_active_frequencies_cm-1": null, "permittivity_that_each_adds": null, "other_optical_frequencies_cm-1": null, "highest_polar_longitudinal_frequency_cm-1": null}, "structure": {"cell": {"a": 4.226, "c": 51.896}, "sites": [["Cd", "3a", 0, 0, 0], ["Cd", "3a", 0, 0, 0.1909], ["Cd", "3a", 0, 0, 0.3966], ["Cd", "3a", 0, 0, 0.5883], ["Cd", "3a", 0, 0, 0.7938], ["Te", "3a", 0, 0, 0.6425], ["S", "3a", 0, 0, 0.0485], ["S", "3a", 0, 0, 0.2399], ["S", "3a", 0, 0, 0.4456], ["S", "3a", 0, 0, 0.8427]], "relaxed_in": "r²SCAN+rVV10", "starting_structure": "a calculated one from the Alexandria database"}, "ground_state": {"method": "r²SCAN+rVV10", "program": "dft", "energy_above_hull_meV_per_atom": 33, "magnetic_order": "none"}, "notes_on_the_results": {"notes": ["The numbers that follow are only as calculated, and are too unsure to count as results. In r²SCAN+rVV10 the least direct gap is only 0.15 eV, under our limit of 0.3 eV, below which the response to a field may not be converged.", "Electronic permittivity ε∞, with the ions held: 6.65 in the plane of a and b and 6.03 along c, with a mean of 6.44. Well below the gap and above the vibrations, the mean gives a refractive index of 2.538, and the birefringence is 0.123, with the lower index for a field along c. The least direct gap is only 0.15 eV in r²SCAN+rVV10, whose gaps are usually too narrow, so the electronic permittivity and the figures that grow with it may be too large. In our tests r²SCAN's ε∞ was 7% above measurement in GaAs, but 29% in Cu₂O, whose band edge has d states.", "Born charges in e, as means over directions, with their range over an element's sites: Cd +2.05 to +2.29, Te −1.83, S −2.32 to −2.28.", "Static permittivity, with the ions free and the cell held: 10.3 in the plane of a and b and 9.52 along c, with a mean of 10.0. Of the 3.59 that the ions add to the mean permittivity, 1.92 comes from the vibration at 224 cm⁻¹ (kinetic energy 78% S and 21% Cd), 0.81 from that at 243 cm⁻¹ (79% S and 19% Cd) and 0.40 from that at 155 cm⁻¹ (51% Cd and 49% Te). The polar vibrations' mean frequency, weighted by what each adds and taken over inverse squares, is 206 cm⁻¹. That leaves out those under 127 cm⁻¹, which together add only 0.08.", "Optical vibrations at Γ, without the longitudinal shift, run from 21 to 296 cm⁻¹, and number 27. The lowest optical vibration's kinetic energy is 63% Cd and 28% Te, and the highest one's 91% S. With the field that a long polar wave brings, the highest frequency in any direction is 297 cm⁻¹.", "Spin–orbit coupling closes the gap in r²SCAN+rVV10, so these values, which leave it out, may be far off.", "The remaining notes are on the crystal's structure and ground state.", "Another structure of this formula, one from the Materials Project in space group I-4m2, lies 10 meV per atom below the crystal.", "In r²SCAN+rVV10, a gap as narrow as this crystal's is often half the real one, or less."]}, "run_times": {"this_property": ["r²SCAN+rVV10 finite-difference Γ-point phonons with their ground state (10 atoms, 169 k-points): 2.1 min on 16 vCPUs (AMD EPYC).", "r²SCAN DFPT permittivity and Born charges with their ground state (10 atoms, 169 k-points, 2,888-point k-mesh for the density and further k-points of its own for the field's response): 1.9 min on 16 vCPUs (AMD EPYC).", "Together these used 65 vCPU-minutes."]}}